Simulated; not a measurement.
{"property": "how strain changes a hop's barrier", "host": "bixbyite Y2O3", "formula": "Y2O3", "defect": "an interstitial Zr", "symbol": "Zr_i", "method": "Plane-wave PAW DFT, in a supercell of 160 sites with one k-point away from Γ, Gaussian smearing of 0.01 eV and no symmetry, at 0 K and without vibrations, dispersion or spin–orbit coupling. The starts are the lowest form and the highest saddle of the lowest path for long-range travel that a search with elastic bands had found in r²SCAN, without strain and with an older build. r²SCAN relaxed the atoms to 0.005 eV/Å without strain, and to 0.01 at each strain of the series. The saddle, to twice those forces, came from a minimum-mode search that tested its curvature and order once but not its ends, and was mostly followed by relaxations across that mode and our own Newton steps along it. HSE06 and PBEsol each moved the atoms again, without strain. Each method has its own lattice and elastic constants, and its cutoff's middle is 570 eV in r²SCAN, 510 eV in HSE06 and 510 eV in PBEsol. Each relaxed cell was searched for lower electronic states. A strained one starts from the unstrained structure and magnetic order, so another form may come lower under strain. Dipoles come from the stress less the perfect supercell's, averaged over the defect's own symmetry. Charged formation energies have Kumagai and Oba's correction, with r²SCAN's static permittivity and its slope in the strain. Their dipoles take the band edge's own slope, in place of the program's estimated offset. A barrier is a plain difference of energies.", "known_error": "This kind missed its check against measurements. The main methods missed five measured migration volumes, all small, by 93% of their mean size on average. Only one was in a host with a gap, germanium, where r²SCAN has the right sign but over twice the size. No saddle's anisotropy was checked. A migration volume can depend on the supercell's size, mostly in oxides and Ge. In r²SCAN a larger supercell changed 13 of 77 migration volumes by over 10% and 0.5 Å³, with a median of 19% among those. Ten of them were among the 32 in oxides, and two among the five in Ge.", "definitions": "Strain and stress are positive in tension. The conventional cell's a lies along x and its b in the plane of x and y, and tensors are listed as xx, yy, zz, yz, xz and xy. The elastic dipole is minus the formation energy's slope in the strain, with the atoms' chemical potentials fixed. The relaxation volume is that energy's slope in the pressure, where 1 Å³ is 6.24 meV/GPa. It's the crystal's change of volume at a fixed number of sites. An atom's listed neighbours are only its nearest, and may leave out bonds that are over about a tenth longer. A charged defect's values depend on where its electrons go, and have the Fermi level tied to the valence band's top unless they name the conduction band. Where a strain splits either edge, dipoles and slopes take its mean. The barrier is the saddle's energy over the lowest form's, which needn't lie beside it, and leaves out the defect's formation. The migration dipole is the saddle's less the mean over the lowest form's orientations, and a positive migration volume means that pressure raises the barrier. Under biaxial strain the crystal is a film on the named plane with a free face, and under uniaxial stress a bar along the named direction with free sides, both by linear elasticity. Slopes are for the printed orientation under each equivalent plane or direction. The series takes at each sign the one that lowers the energy most, as if the defect could turn, and does so for the form and the saddle separately, so it gives the easiest copy of this hop, which needn't be enough for long-range travel. The barrier's slopes hold only while a strain splits the lowest form's orientations by less than kT.", "notes": ["By the search, a change of spin on the way could lower the barrier.", "This charge needn't be the stable one at a given Fermi level.", "The series changes the barrier by more than the margin at which the search met another saddle on this path. No such rival was strained, so at the larger strains this needn't be the barrier to travel.", "At some strains the program doubted the state or energy of the saddle (changed_orbitals)."], "host_crystal": {"space_group": "Ia-3", "a_b_c_Å": {"r²SCAN": [10.609, 10.609, 10.609], "HSE06": [10.587, 10.587, 10.587], "PBEsol": [10.544, 10.544, 10.544]}, "volume_per_atom_Å3": {"r²SCAN": 14.93, "HSE06": 14.83, "PBEsol": 14.65}, "bulk_modulus_GPa": {"r²SCAN": 149, "HSE06": 149, "PBEsol": 149}, "elastic_constants_in_r²SCAN_GPa": {"C11": 223, "C12": 112, "C44": 75}, "band_gap_eV": {"r²SCAN": 4.67, "HSE06": 5.69, "PBEsol": 4.12}, "gap_under_pressure_meV_per_GPa": {"r²SCAN": 27.2, "HSE06": 28.9, "PBEsol": 25.6}}, "lowest_form": {"charge": 2, "net_spin_μB": 0, "structure_in_r²SCAN": {"point_group_within_0.1_Å": "3", "in_words": "One Zr has 3 O at 2.02 Å and 1 Y at 2.81 Å, and lies 0.83 Å from a site of Y, which in the perfect crystal has 6 neighbours at a mean 2.28 Å. One Y lies between the sites, with 3 O at 2.22 Å, 3 O at 2.47 Å, 1 Zr at 2.81 Å and 3 Y at 2.95 Å.", "nearest_atoms_Å": ["Y 0.81 0.81 0.81", "Zr -0.81 -0.81 -0.81", "O -1.69 -1.82 0.71", "O -1.82 0.71 -1.69", "O 0.70 -1.69 -1.82", "O 1.22 -1.35 1.11", "O -1.35 1.11 1.22", "O 1.11 1.22 -1.35", "O 3.27 0.74 1.04", "O 0.74 1.04 3.27", "O 1.04 3.27 0.74", "Y 2.50 -0.46 2.86", "Y -0.46 2.86 2.50", "Y 2.86 2.50 -0.46"]}, "Bader_charges_and_volumes_in_r²SCAN": "Zr +1.62 e and 16.6 Å³; Y +1.95 e and 12.6 Å³; the perfect host's O -1.47 e and 16.2 Å³; the perfect host's Y +2.21 e and 12.9 Å³", "elastic_dipole_eV": {"r²SCAN": [12.3, 12.3, 12.3, 1.5, 1.5, 1.5], "HSE06": [12.6, 12.6, 12.6, 1.8, 1.8, 1.8], "PBEsol": [11.7, 11.7, 11.7, 1.3, 1.3, 1.3]}, "relaxation_volume_Å3": {"r²SCAN": 13.2, "HSE06": 13.5, "PBEsol": 12.7}, "relaxation_volume_with_the_Fermi_level_at_the_conduction_band_Å3": {"r²SCAN": 21.9, "HSE06": 22.8, "PBEsol": 20.9}}, "saddle": {"charge": 2, "net_spin_μB": 0, "structure_in_r²SCAN": {"point_group_within_0.1_Å": "1", "in_words": "One Zr lies between the sites, with 3 O at 1.95 to 2.02 Å. The host's other largest moves are Y by 0.85 Å, Y by 0.42 Å and Y by 0.36 Å.", "nearest_atoms_Å": ["Zr 0.00 0.00 0.00", "O 1.67 0.94 0.40", "O -0.42 0.80 -1.75", "O -1.02 -1.58 0.73", "Y -2.52 -0.73 -1.08", "Y 0.51 2.78 -0.62", "Y 0.80 -0.95 2.68"]}, "Bader_charges_and_volumes_in_r²SCAN": "Zr +1.42 e and 17.1 Å³", "elastic_dipole_eV": {"r²SCAN": [19.5, 22.2, 13.5, -0.7, 4.6, 6.0], "HSE06": [19.7, 22.5, 13.3, -0.6, 4.6, 6.4], "PBEsol": [19.4, 21.8, 13.3, -0.6, 3.9, 5.8]}, "relaxation_volume_Å3": {"r²SCAN": 19.8, "HSE06": 19.9, "PBEsol": 19.6}, "relaxation_volume_with_the_Fermi_level_at_the_conduction_band_Å3": {"r²SCAN": 28.5, "HSE06": 29.2, "PBEsol": 27.8}}, "hop": {"largest_moves_between_its_ends": "Zr by (-0.1, 0.2, 2.1) Å and Y by (1.0, -1.0, 0.8) Å", "barrier_eV": {"r²SCAN": 2.16, "HSE06": 2.13, "PBEsol": 2.06}, "migration_dipole_eV": {"r²SCAN": [7.2, 10.0, 1.3, -0.7, 4.6, 6.0], "HSE06": [7.1, 9.9, 0.7, -0.6, 4.6, 6.4], "PBEsol": [7.6, 10.1, 1.6, -0.6, 3.9, 5.8]}, "migration_volume_Å3": {"r²SCAN": 6.6, "HSE06": 6.4, "PBEsol": 6.9}, "slopes_of_the_barrier": {"meV_per_%_of_biaxial_strain": {"(0 0 1)": {"r²SCAN": -159, "HSE06": -164, "PBEsol": -161}, "(0 1 0)": {"r²SCAN": 16, "HSE06": 19, "PBEsol": 11}, "(1 0 0)": {"r²SCAN": -41, "HSE06": -37, "PBEsol": -39}}, "meV_per_%_of_strain_under_uniaxial_stress": {"[1 1 0]": {"r²SCAN": -136, "HSE06": -142, "PBEsol": -134}, "[1 -1 0]": {"r²SCAN": 8, "HSE06": 11, "PBEsol": 5}, "[1 0 -1]": {"r²SCAN": 61, "HSE06": 63, "PBEsol": 51}, "[1 0 1]": {"r²SCAN": -49, "HSE06": -48, "PBEsol": -42}, "[0 1 -1]": {"r²SCAN": -24, "HSE06": -21, "PBEsol": -23}, "[0 1 1]": {"r²SCAN": -8, "HSE06": -8, "PBEsol": -8}}}, "classical_rates_with_an_assumed_prefactor_of_1e13_per_s": {"at_400_°C": {"log10_of_hops_per_s": {"r²SCAN": -3.2, "HSE06": -2.9, "PBEsol": -2.4}, "factor_at_1_GPa_of_pressure": {"r²SCAN": 0.49, "HSE06": 0.5, "PBEsol": 0.47}, "range_of_the_methods_in_decades": 0.8}}}, "agreement_of_the_methods": "Each of the defect's volumes and slopes has 3 methods. Of the 14 that aren't close to zero, they agree on every sign, and their range is a median 8% of the largest size.", "series_in_r²SCAN": {"hydrostatic_pressure": {"volume_change_%": [-1.5, 0.0, 1.5], "pressure_GPa": [2.31, 0.0, -2.16], "lowest_form": {"mean_distance_from_Zr_to_its_3_nearest_O_Å": [2.021, 2.023, 2.024]}, "saddle": {"mean_distance_from_Zr_to_its_3_nearest_O_Å": [1.977, 1.981, 1.987]}, "barrier_eV": [2.258, 2.163, 2.073]}, "biaxial_strain_on_(0 0 1)_unless_another_is_named": {"strain_%": [-2.0, -1.0, 0.0, 1.0, 2.0], "stress_GPa": [-4.7, -2.29, 0.0, 2.16, 4.2], "volume_change_per_unit_strain": 0.99, "lowest_form": {"mean_distance_from_Zr_to_its_3_nearest_O_Å": [2.021, 2.022, 2.023, 2.024, 2.025]}, "saddle": {"plane": ["(0 1 0)", "(0 1 0)", null, "(0 0 1)", "(0 0 1)"], "mean_distance_from_Zr_to_its_3_nearest_O_Å": [1.985, 1.974, 1.981, 1.982, 2.004]}, "barrier_eV": [2.156, 2.157, 2.163, 2.002, 1.827]}, "uniaxial_stress_along_[1 1 0]_unless_another_is_named": {"strain_%": [-1.0, 0.0, 1.0], "stress_GPa": [-1.81, 0.0, 1.76], "volume_change_per_unit_strain": 0.4, "lowest_form": {"direction": ["[1 -1 0]", null, "[1 1 0]"], "mean_distance_from_Zr_to_its_3_nearest_O_Å": [2.02, 2.023, 2.021]}, "saddle": {"direction": ["[1 0 -1]", null, "[1 1 0]"], "mean_distance_from_Zr_to_its_3_nearest_O_Å": [1.972, 1.981, 1.981]}, "barrier_eV": [2.12, 2.163, 2.048]}}, "run_times": ["r²SCAN relaxation and search for lower states of the perfect supercell, in the DFT code (160 atoms): 117 s on 16 vCPUs (AMD EPYC).", "r²SCAN relaxation and search for lower states, in the DFT code (161 atoms): 610 s on 16 vCPUs (AMD EPYC 9755).", "r²SCAN relaxations and searches for lower states under strain of the perfect supercell, in the DFT code, 6 runs (160 atoms): 215 to 550 s each on 16 vCPUs (AMD EPYC).", "r²SCAN relaxations and searches for lower states under strain, in the DFT code (161 atoms): 4,607 s on 16 vCPUs (Intel Xeon 6975P-C).", "r²SCAN saddle search and search for lower states, in the DFT code (161 atoms): 2,387 s on 16 vCPUs (AMD EPYC 9755).", "r²SCAN saddle searches and searches for lower states under strain, in the DFT code (161 atoms): 13,450 s on 16 vCPUs (Intel Xeon 6975P-C).", "HSE06 relaxation and search for lower states of the perfect supercell, in the DFT code (160 atoms): 39 s on one H200.", "HSE06 relaxation and search for lower states, in the DFT code (161 atoms): 58 s on one H100.", "HSE06 saddle search and search for lower states, in the DFT code (161 atoms): 86 s on one H100.", "PBEsol relaxation and search for lower states of the perfect supercell, in the DFT code (160 atoms): 136 s on 8 vCPUs (AMD EPYC).", "PBEsol relaxation and search for lower states, in the DFT code (161 atoms): 261 s on 8 vCPUs (AMD EPYC 9755).", "PBEsol saddle search and search for lower states, in the DFT code (161 atoms): 520 s on 8 vCPUs (AMD EPYC 9755)."]}